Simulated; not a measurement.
{"film": "amorphous In–Ga–Zn oxide (In:Ga:Zn = 4:1:1)", "defect": "one added H", "method": "Plane-wave PAW DFT in VASP 6.6.1, with the potentials In_d, Ga_d_GW, Zn, O and H, at 450 eV, in a periodic amorphous cell of about 72 metal atoms, made self-consistent at the one k-point (¼, ¼, ¼). Each run begins with a rough one in PBEsol, which in a charged cell gives a BRMIX warning, as it starts from neutral atoms. Every run is a single point at a structure that r²SCAN relaxed in our DFT code, in a cell that a learned potential had quenched. A defect's structure is a minimum from a search about one site. It needn't be the lowest there, nor its charge the stable one. The cell has one defect for about 100 O, and a uniform background cancels any charge. Its O are matched to the perfect film's by the least movement, which also names any vacant site, and a distance from the defect is from the nearest of that site and its H. The O K edge is the absorption of X-rays by one O's 1s electron, in the dipole approximation, as the mean of three polarisations. The cell is made self-consistent, without spin, with a whole 1s electron or half of one taken from that O and from the cell, in the meta-GGA r²SCAN or LAK. With that density held, the empty levels are found at four special k-points. A line's energy is its level, plus the cost in total energy of the whole hole in the same functional, plus one constant for each method, which puts crystalline ZnO's highest peak at 537.6 eV, the median of seven published spectra, which span 1.1 eV. Lines are Gaussians, 1 eV wide at half height, and there are no vibrations or excitations of a second electron. Everything is for 528 to 548 eV. The edge is where the cross-section first reaches 0.25 Mb, the mean energy is weighted by it, and a peak is a maximum that stands out by 3% of the highest. An initial-state shift is the depth of r²SCAN's 1s level with no hole, less the mean in the perfect cell. For that, the levels of the half of the atoms that lie furthest from the defect are aligned with the perfect cell's. The O is the hydroxyl's, or at a vacancy the one within 4 Å whose level the vacancy changes most, up or down. It's compared with the O at the same site of the perfect film. A film's spectrum would be the mean over all its O. The initial-state shifts aren't corrected for the charged defect's periodic images or background. In, Ga and Zn count as bonded to O within 2.65, 2.35 and 2.5 Å, and to H within 2.45, 2.2 and 2.25, and H to O within 1.3.", "film's_making": "The film is modelled by 7 cubic, periodic and stoichiometric cells of 174 atoms, with no surface and no hydrogen of their own. A learned potential cooled each from a melt, at 10 K/ps from 1,900 to 700 K, at no pressure. 1 more of this film's cells was dropped for beginning to crystallise. r²SCAN relaxed the cells to zero pressure, though a cube keeps a shear stress of about 1 GPa, and aged them: it put a vacancy (neutral, and +2) or a proton at each O, or a hydride beside each metal atom, relaxed, undid that and relaxed again, and kept any form that was over 0.04 eV lower with no O–O or metal–metal bond. A wider search can still find lower ones. A sputtered or ALD film isn't made so, and its structure may differ.", "known_errors": "At three sites in r²SCAN with a whole hole, a 3×3×3 mesh in place of the four k-points changed the cross-section by 1% on average, and moved the edge and peaks by at most 0.1 eV, though a faint peak can come or go. No larger cell was tried, and no second code has repeated a spectrum.", "lab_check": "Six measured peaks of crystalline β-Ga₂O₃, In₂O₃ and Mg(OH)₂ were compared with our nearest ones. On the scale that we had fixed beforehand, from the highest peaks of ZnO and MgO, r²SCAN's with a whole hole were 1.0 eV off on average, or 30% of the peaks' spacing, which misses our bar of 15%. That matched different peaks of MgO, so after seeing the spectra we set the scale here on ZnO alone. On it the miss is 0.5 eV (15%) with a whole hole in either functional, which is no fresh test. Half a hole does as well on the oxides, but gives no separate first peak in the hydroxide. The heights weren't checked, and we found no measured spectrum of a film like these or of a defect.", "series": "O K edges: added H atoms in amorphous In–Ga–Zn oxide (In:Ga:Zn = 4:1:1)", "cell": {"name": "cell 3, site 166", "atoms_with_no_defect": "In48 Ga12 Zn12 O102", "side_Å": 13.18, "film's_density_g/cm³": 6.37}, "charge": "+1", "hydrogen_is": "a hydroxyl", "atoms_within_4_Å_of_the_defect_or_described_below,_by_their_numbers_in_this_cell,_xyz_in_Å": "H 174: 0.00 0.00 0.00; O 77: -0.57 0.42 0.72; O 118: 0.86 -0.85 -1.14; In 34: -0.34 2.65 0.22; Ga 54: -0.68 -1.76 -1.94; In 27: -0.77 -1.00 2.41; O 112: 1.28 -1.32 2.01; In 43: -2.75 0.25 0.07; In 6: 1.67 -2.33 0.16; O 141: -1.99 1.84 -1.09; O 171: -2.35 -1.45 -1.03; O 148: 2.67 1.17 0.53; In 32: 1.71 0.83 2.29; O 166: -0.27 -3.18 -0.67; O 136: 1.09 2.87 -1.21; In 45: 2.28 -0.09 -2.41; O 170: -0.85 -0.42 -3.26; O 172: 0.54 2.85 2.09; O 154: -2.90 -0.56 2.08; O 72: 0.12 0.56 3.73; Zn 69: -2.17 -3.24 0.20", "O": "atom 77", "is": "a hydroxyl's O", "neighbours_(and_how_many_O_each_metal_has)": "In at 2.22 Å (6 O), In at 2.28 Å (5 O), In at 2.30 Å (5 O); H at 1.007 Å", "from_the_defect_Å": 1.01, "in_the_perfect_film": "In at 2.08 Å (6 O), In at 2.12 Å (5 O), In at 2.13 Å (5 O)", "moved_from_there_Å": 0.33, "initial-state_shift_in_r²SCAN_eV": 1.35, "of_which_the_change_from_the_perfect_film_eV": 1.5, "absorption_in_the_perfect_film": {"cross-section_in_Mb_at_every_0.5_eV_from_528_eV": {"r²SCAN, whole hole": "0.00 0.00 0.00 0.00 0.01 0.04 0.15 0.36 0.71 0.97 0.96 0.82 0.75 0.73 0.69 0.63 0.53 0.47 0.47 0.50 0.54 0.58 0.63 0.68 0.62 0.53 0.49 0.51 0.50 0.44 0.38 0.34 0.33 0.35 0.38 0.41 0.40 0.37 0.35 0.36 0.38", "r²SCAN, half a hole": "0.00 0.00 0.00 0.01 0.03 0.09 0.20 0.38 0.65 0.91 0.98 0.96 0.93 0.91 0.88 0.75 0.61 0.56 0.57 0.63 0.64 0.68 0.77 0.80 0.72 0.63 0.63 0.64 0.59 0.51 0.44 0.40 0.41 0.44 0.49 0.48 0.43 0.41 0.41 0.42 0.42", "LAK, whole hole": "0.00 0.00 0.00 0.00 0.01 0.05 0.16 0.38 0.71 0.93 0.91 0.80 0.77 0.75 0.69 0.61 0.51 0.46 0.46 0.48 0.51 0.53 0.59 0.64 0.60 0.52 0.48 0.49 0.48 0.42 0.37 0.35 0.33 0.35 0.38 0.40 0.39 0.35 0.35 0.36 0.38"}, "peaks_in_eV_(and_Mb)": {"r²SCAN, whole hole": "532.7 (1.00), 539.5 (0.68), 545.7 (0.41)", "r²SCAN, half a hole": "532.9 (0.98), 539.3 (0.80), 545.2 (0.49)", "LAK, whole hole": "532.6 (0.94), 539.5 (0.64), 545.6 (0.40)"}, "edge_eV": {"r²SCAN, whole hole": 531.28, "r²SCAN, half a hole": 531.17, "LAK, whole hole": 531.25}, "mean_energy_eV": {"r²SCAN, whole hole": 538.38, "r²SCAN, half a hole": 538.49, "LAK, whole hole": 538.36}}, "absorption_with_the_defect": {"cross-section_in_Mb_at_every_0.5_eV_from_528_eV": {"r²SCAN, whole hole": "0.00 0.00 0.00 0.00 0.00 0.00 0.00 0.00 0.01 0.05 0.17 0.43 0.77 0.91 0.81 0.65 0.56 0.59 0.75 0.91 1.02 1.10 1.12 1.09 1.01 0.97 0.93 0.79 0.60 0.45 0.37 0.34 0.32 0.30 0.30 0.30 0.31 0.31 0.32 0.34 0.38", "r²SCAN, half a hole": "0.00 0.00 0.00 0.00 0.00 0.00 0.00 0.01 0.03 0.10 0.23 0.45 0.74 0.89 0.82 0.68 0.56 0.54 0.60 0.65 0.68 0.74 0.92 1.12 1.12 1.21 1.40 1.37 1.12 0.80 0.60 0.50 0.44 0.42 0.40 0.39 0.39 0.38 0.39 0.41 0.41", "LAK, whole hole": "0.00 0.00 0.00 0.00 0.00 0.00 0.00 0.00 0.01 0.03 0.13 0.37 0.69 0.89 0.84 0.70 0.60 0.61 0.76 0.91 0.99 1.06 1.12 1.08 0.95 0.87 0.88 0.78 0.62 0.48 0.38 0.34 0.32 0.30 0.30 0.30 0.31 0.31 0.31 0.33 0.36"}, "peaks_in_eV_(and_Mb)": {"r²SCAN, whole hole": "534.5 (0.91), 538.9 (1.12)", "r²SCAN, half a hole": "534.5 (0.89), 541.2 (1.42)", "LAK, whole hole": "534.6 (0.90), 539.0 (1.12)"}, "edge_eV": {"r²SCAN, whole hole": 533.19, "r²SCAN, half a hole": 533.06, "LAK, whole hole": 533.29}, "mean_energy_eV": {"r²SCAN, whole hole": 539.38, "r²SCAN, half a hole": 539.93, "LAK, whole hole": 539.4}}, "change_from_the_perfect_film_eV": {"edge": {"r²SCAN, whole hole": 1.91, "r²SCAN, half a hole": 1.89, "LAK, whole hole": 2.04}, "mean energy": {"r²SCAN, whole hole": 1.0, "r²SCAN, half a hole": 1.44, "LAK, whole hole": 1.04}}, "run_times": ["r²SCAN ground state, with core levels and field gradients, in VASP, 2 runs (174 to 175 atoms): 535 to 561 s each on 16 vCPUs (AMD EPYC, Intel Xeon).", "r²SCAN single point with a core hole, and its absorption at that density, in VASP, 2 runs (174 to 175 atoms): 2,796 to 3,185 s each on 16 vCPUs (AMD EPYC).", "r²SCAN single point with half a core hole, and its absorption at that density, in VASP, 2 runs (174 to 175 atoms): 2,526 to 2,988 s each on 16 vCPUs (AMD EPYC).", "LAK single point with a core hole, and its absorption at that density, in VASP, 2 runs (174 to 175 atoms): 1,463 to 2,406 s each on 16 vCPUs (AMD EPYC, Intel Xeon).", "LAK ground state, with core levels and field gradients, in VASP, 2 runs (174 to 175 atoms): 641 to 736 s each on 16 vCPUs (Intel Xeon)."]}